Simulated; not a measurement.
{"film": "amorphous In–Ga oxide (In:Ga = 1:2)", "defect": "two H in an oxygen vacancy", "method": "Plane-wave PAW DFT in VASP 6.6.1, with the potentials In_d, Ga_d_GW, Zn, O and H, at 450 eV, in a periodic amorphous cell of about 72 metal atoms, made self-consistent at the one k-point (¼, ¼, ¼). Each run begins with a rough one in PBEsol, which in a charged cell gives a BRMIX warning, as it starts from neutral atoms. Every run is a single point at a structure that r²SCAN relaxed in our DFT code, in a cell that a learned potential had quenched. A defect's structure is a minimum from a search about one site. It needn't be the lowest there, nor its charge the stable one. The cell has one defect for about 100 O, and a uniform background cancels any charge. Its O are matched to the perfect film's by the least movement, which also names any vacant site, and a distance from the defect is from the nearest of that site and its H. r²SCAN and LAK are meta-GGAs, and HSE06 is a screened hybrid. A quadrupole coupling, as NMR sees it, is C_Q = eQV_zz/h, where V_zz is the largest principal value in size of the electric field gradient at the nucleus, with the atoms at rest and no spin. η is that tensor's asymmetry, from 0 to 1, and near 1 the sign of C_Q means little. Q is 2.85783 for ²H, −25.58 for ¹⁷O, 772 for ¹¹⁵In, 107 for ⁷¹Ga and 122 for ⁶⁷Zn, in mb (Pyykkö, Mol. Phys. 116, 1328, 2018), the last good to 8%. The cores are frozen, so their polarisation is left out. The atoms described are any H, any hydroxyl's O, the nearest metal to any H on metal and, where electrons are trapped, the nearby metal or pair of metals whose spheres gain most s electrons in r²SCAN. Beside an H, those must also match the metals that hold the electrons in our DFT code. If that leaves no O or no metal, the most changed one is added, which is that within 4 Å whose 1s level the defect moves most, up or down. In, Ga and Zn count as bonded to O within 2.65, 2.35 and 2.5 Å, and to H within 2.45, 2.2 and 2.25, and H to O within 1.3.", "film's_making": "The film is modelled by 8 cubic, periodic and stoichiometric cells of 180 atoms, with no surface and no hydrogen of their own. A learned potential cooled each from a melt, at 10 K/ps from 1,900 to 700 K, at no pressure. r²SCAN relaxed the cells to zero pressure, though a cube keeps a shear stress of about 1 GPa, and aged them: it put a vacancy (neutral, and +2) or a proton at each O, or a hydride beside each metal atom, relaxed, undid that and relaxed again, and kept any form that was over 0.04 eV lower with no O–O or metal–metal bond. A wider search can still find lower ones. A sputtered or ALD film isn't made so, and its structure may differ.", "known_errors": "Against PySCF's r²SCAN with all electrons in 11 small molecules, the gradients at In, Ga and Zn were on average 10 to 12% too small with the usual potentials, and 2 to 4% with semicore ones, which free the next s and p shells. With either they were about 4% too small at O, and 3% too large at H. In four cells of amorphous InGaZnO₄, semicore potentials raised In's by 10%, Ga's by 9% and Zn's by 4%. No value here is corrected for that. In five defects' cells with the usual potentials, a cutoff of 600 eV or four k-points moved an element's in r²SCAN by under 1% on average. No larger cell was tried, and no second code has repeated a film.", "lab_check": "Against seven measured couplings of Zn, Ga and O in crystalline oxides and hydroxides, r²SCAN's median miss was 20%, which misses our bar of 15%, LAK's 20% and HSE06's 18%. r²SCAN's were 20 to 26% too small at three Ga, 43% at the one Zn, and up to 17% too large at three O. With semicore potentials, which we tried afterwards, its median miss was 18%. We found none at In or H, or in a film.", "series": "Quadrupole couplings: pairs of H in oxygen vacancies in amorphous In–Ga oxide (In:Ga = 1:2)", "cell": {"name": "cell 1, site 165", "atoms_with_no_defect": "In24 Ga48 O108", "side_Å": 13.02, "film's_density_g/cm³": 5.82}, "charge": "0", "hydrogen_is": "two H on metals", "metals_about_the_vacant_site_in_the_perfect_film": "InGa2", "atoms_within_4_Å_of_the_defect_or_described_below,_by_their_numbers_in_this_cell,_xyz_in_Å": "the vacant site: -0.28 0.54 -0.46; H 179: 0.00 0.00 0.00; H 180: -2.10 0.85 -1.32; Ga 36: -1.27 -0.55 0.69; In 19: -3.87 0.26 -1.96; In 17: -0.79 0.71 -2.82; O 100: -2.41 -1.49 -0.48; O 142: -2.73 0.71 -3.78; O 109: -2.01 3.22 -0.36; Ga 40: -3.26 2.17 0.63; O 163: 1.07 -0.88 2.26; In 1: 1.98 0.89 1.69; O 85: -4.57 1.15 -0.13; O 147: -2.23 0.87 1.54; O 102: 2.80 0.32 -0.24; O 84: -0.28 2.66 -2.54; O 156: 1.73 -2.29 -0.27; O 97: 0.39 2.30 1.74; O 129: -0.66 -1.34 -2.78; O 120: -1.58 -1.76 2.09; O 141: 1.85 0.17 -2.76; Ga 34: 2.49 -1.14 -1.62; Ga 60: -1.70 3.96 -2.13; Ga 59: -0.53 3.55 0.77; O 172: -3.78 -1.76 -2.59; O 149: -4.90 2.03 -2.78; Ga 32: -2.08 -2.44 -2.20; Ga 70: 1.81 -2.49 1.61; Ga 26: -3.70 2.21 -4.26; O 119: -2.56 3.63 -3.75; Ga 30: 0.77 -3.51 -1.36; O 76: 0.87 4.22 -0.23", "about_this_form": ["The film doesn't go back once this defect is undone, so its changes include a lasting rearrangement."], "nuclei": [{"nucleus": "²H of atom 179", "is": "an H on metal", "neighbours_(and_how_many_O_each_metal_has)": "Ga at 1.54 Å (3 O); nearest O at 2.65 and 2.83 Å", "C_Q_MHz": {"r²SCAN": 0.079, "LAK": 0.082, "HSE06": 0.079}, "η": {"r²SCAN": 0.09, "LAK": 0.1, "HSE06": 0.09}}, {"nucleus": "²H of atom 180", "is": "an H on metal", "neighbours_(and_how_many_O_each_metal_has)": "In at 1.97 Å (5 O), In at 2.00 Å (4 O); nearest O at 2.50 and 2.54 Å", "C_Q_MHz": {"r²SCAN": -0.028, "LAK": -0.029, "HSE06": -0.029}, "η": {"r²SCAN": 0.92, "LAK": 0.93, "HSE06": 0.95}}, {"nucleus": "¹⁷O of atom 129", "is": "the most changed O within 4 Å", "neighbours_(and_how_many_O_each_metal_has)": "Ga at 1.89 Å (5 O), Ga at 1.93 Å (5 O), In at 2.05 Å (4 O)", "from_the_defect_Å": 3.0, "in_the_perfect_film": "Ga at 1.95 Å (5 O), Ga at 1.99 Å (5 O), Ga at 2.07 Å (5 O), In at 2.15 Å (6 O)", "moved_from_there_Å": 0.33, "in_the_perfect_film_in_r²SCAN": {"C_Q_MHz": -1.6, "η": 0.77}, "C_Q_MHz": {"r²SCAN": 3.17, "LAK": 2.94, "HSE06": 3.33}, "η": {"r²SCAN": 0.42, "LAK": 0.42, "HSE06": 0.4}}, {"nucleus": "⁷¹Ga of atom 36", "is": "the nearest metal to an H on metal", "neighbours": "O at 1.87, 1.88 and 1.92 Å; H at 1.54 Å; nearest metal In at 2.93 Å", "from_the_defect_Å": 1.54, "in_the_perfect_film": "O at 1.84, 1.84, 1.86 and 1.87 Å; nearest metal In at 2.88 Å", "moved_from_there_Å": 0.23, "in_the_perfect_film_in_r²SCAN": {"C_Q_MHz": -19.1, "η": 0.75}, "C_Q_MHz": {"r²SCAN": -33.4, "LAK": -33.3, "HSE06": -34.2}, "η": {"r²SCAN": 0.47, "LAK": 0.47, "HSE06": 0.46}}, {"nucleus": "¹¹⁵In of atom 19", "is": "the nearest metal to an H on metal", "neighbours": "O at 2.12, 2.15, 2.19, 2.20 and 2.35 Å; H at 1.97 Å; nearest metal Ga at 3.02 Å", "from_the_defect_Å": 1.97, "in_the_perfect_film": "O at 2.13, 2.15, 2.16, 2.17, 2.20 and 2.31 Å; nearest metal Ga at 3.05 Å", "moved_from_there_Å": 0.16, "in_the_perfect_film_in_r²SCAN": {"C_Q_MHz": 155, "η": 0.98}, "C_Q_MHz": {"r²SCAN": -133, "LAK": -130, "HSE06": -139}, "η": {"r²SCAN": 0.35, "LAK": 0.37, "HSE06": 0.33}}], "other_atoms_within_4_Å": {"columns": "the atom (and its neighbours), its distance from the defect in Å, C_Q in MHz in the perfect film in r²SCAN, the same here in r²SCAN, LAK and HSE06, and η here in r²SCAN", "rows": ["In 17 (4 O and 1 H, was 6 O) 2.00 156 -315 -313 -333 0.36", "O 100 (InGa2, was In2Ga) 2.50 4.16 3.70 3.37 3.90 0.62", "O 142 (In2Ga) 2.54 5.14 3.74 3.46 3.89 0.80", "O 109 (Ga3) 2.55 6.12 7.54 7.18 7.70 0.25", "Ga 40 (4 O) 2.63 -11.4 -10.7 -10.7 -11.1 0.68", "O 163 (InGa2) 2.65 4.49 5.00 4.72 5.18 0.41", "In 1 (5 O) 2.75 -171 103 101 109 0.87", "O 85 (In2Ga) 2.76 6.50 6.49 6.01 6.74 0.48", "O 147 (Ga3) 2.81 6.04 6.21 5.83 6.42 0.24", "O 102 (InGa2) 2.83 6.17 6.05 5.59 6.31 0.17", "O 84 (In2Ga, was In2Ga2) 2.84 1.72 5.85 5.30 6.14 0.48", "O 156 (Ga3) 2.88 6.46 6.31 5.91 6.52 0.10", "O 97 (InGa2) 2.90 6.27 5.77 5.43 5.96 0.52", "O 120 (InGa2) 3.15 -5.67 -4.49 -4.28 -4.65 0.64", "O 141 (Ga2, was InGa2) 3.16 4.37 -4.59 -4.36 -4.76 0.79", "Ga 34 (5 O) 3.18 9.8 -18.9 -19.0 -19.6 0.38", "Ga 60 (5 O) 3.24 -16.4 -10.0 -10.1 -10.4 0.49", "Ga 59 (4 O, was 5 O) 3.27 23.8 14.3 14.3 14.8 0.84", "O 172 (In2Ga) 3.35 4.61 4.55 4.18 4.82 0.63", "O 149 (InGa2) 3.37 -4.42 -4.26 -4.07 -4.39 0.74", "Ga 32 (5 O) 3.41 -27.7 -14.6 -14.9 -14.9 0.62", "Ga 70 (5 O) 3.47 14.4 10.8 10.9 11.1 0.99", "Ga 26 (5 O) 3.61 13.4 -13.1 -13.2 -13.5 0.74", "O 119 (Ga3) 3.72 3.96 4.42 4.13 4.58 0.83", "Ga 30 (4 O, was 5 O) 3.85 17.6 -23.4 -23.4 -24.4 0.76", "O 76 (InGa3) 3.87 4.83 -3.10 -2.93 -3.19 0.59"]}, "run_times": ["r²SCAN ground state, with core levels and field gradients, in VASP, 2 runs (180 to 181 atoms): 533 to 740 s each on 16 vCPUs (AMD EPYC).", "LAK ground state, with core levels and field gradients, in VASP (181 atoms): 1,113 s on 16 vCPUs (AMD EPYC).", "HSE06 ground state, with core levels and field gradients, in VASP (181 atoms): 3,942 s on 16 vCPUs (AMD EPYC)."]}